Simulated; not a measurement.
{"formula": "BaHg(SeO3)2", "space_group": "R-3", "property": "effective masses", "method": {"name": "r²SCAN without spin–orbit coupling or phonons, as the bare bands' conductivity masses, averaged over each edge's carriers at 300 K", "program": "The DFT code and BoltzTraP2 26.3.1", "known_error": "In our tests against HSE06 with spin–orbit coupling, r²SCAN's mean masses were 8% off for the electrons of 12 semiconductors and 13% off for the holes of nine, which were mostly too light."}, "notes": ["A carrier's mass is the harmonic mean over directions.", "The distance to the next band is the least at one k-point, among the states within 0.1 eV of the edge.", "Coordinates of k are in the reciprocal axes of the conventional cell.", "The remaining notes are on the crystal's structure and ground state.", "The gap in r²SCAN is typically 20 to 30% too narrow, by our tests."], "values": {"electron_mass_mₑ": 1.3, "electron_masses_by_direction_mₑ": {"in the ab plane": 0.99, "along c": 3.3}, "electron_density_of_states_mass_mₑ": 1.4, "effective_density_of_conduction_states_at_300_K_per_cm3": 4.2e+19, "conduction_bottom_at": "Γ", "distance_to_the_next_conduction_band_eV": 2.08, "hole_mass_mₑ": 2.7, "hole_masses_by_direction_mₑ": {"in the ab plane": 5.2, "along c": 1.4}, "hole_density_of_states_mass_mₑ": 3.5, "effective_density_of_valence_states_at_300_K_per_cm3": 1.6e+20, "valence_top_at": "zone-boundary point k = (0, 0, 1.5)", "distance_to_the_next_valence_band_eV": 0.2}, "structure": {"cell": {"a": 5.636, "c": 18.488}, "sites": [["Ba", "3a", 0, 0, 0], ["Hg", "3b", 0, 0, 0.5], ["Se", "6c", 0, 0, 0.2071], ["O", "18f", 0.0381, 0.425, 0.914]], "relaxed_in": "r²SCAN", "starting_structure": "a calculated one from the Alexandria database"}, "ground_state": {"method": "r²SCAN", "program": "dft", "energy_above_hull_meV_per_atom": 61, "magnetic_order": "none"}, "run_times": {"this_property": ["r²SCAN single point with band energies (10 atoms, 4×4×4 k-mesh, bands at 56 k-points): 14 s on 4 vCPUs (Intel Xeon).", "r²SCAN single point with band energies, 4 runs (10 atoms, 4×4×4 k-mesh): from 8 s (bands at 182 k-points) to 14 s (bands at 320 k-points) on 16 vCPUs (Intel Xeon), summing to 48 s.", "BoltzTraP2, band interpolation and Boltzmann transport (10 atoms, 4 bands, 491 irreducible k-points): 6 s on 4 vCPUs (Intel Xeon).", "Together these used 14 vCPU-minutes."]}}